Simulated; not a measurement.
{"formula": "CrUSe4", "space_group": "P2/m", "property": "altermagnetism and spin splitting", "method": {"name": "r²SCAN+rVV10", "program": "dft", "known_error": "Its classing of a given order agreed with a second analysis for all 137 antiferromagnets in our tests, so it is as sure as the calculated order and structure."}, "notes": ["These values belong to the calculated collinear order, which may well not be the real one, and another order would have others.", "The values leave out spin–orbit coupling.", "The remaining notes are on the crystal's structure and ground state.", "A partly filled 5f shell has several states in r²SCAN, and a calculation can end in one that is up to 0.1 eV per atom above the lowest, with another gap and another ranking of the magnetic orders.", "The moments on uranium are the spins alone, without the orbital moment, which opposes the spin and is usually as large or larger. The real moments on uranium, and their order, may be quite different, or they may vanish.", "r²SCAN puts the filled 5f levels of uranium too high and the empty ones too low, so the real gap may be much wider than r²SCAN's.", "With spin–orbit coupling a gap in r²SCAN+rVV10 is usually too narrow, so it needn't be nearer the real one than the gap without.", "r²SCAN+rVV10 can choose the wrong magnetic order, or give one to a crystal that really has none."], "caution": "The crystal's structure or ground state is in some doubt; see the notes after the results.", "structure": {"cell": {"a": 6.4, "b": 3.898, "c": 6.141, "beta": 90.47}, "sites": [["Cr", "1a", 0, 0, 0], ["U", "1e", 0.5, 0.5, 0], ["Se", "2m", 0.3124, 0, 0.744], ["Se", "2n", 0.1446, 0.5, 0.236]], "relaxed_in": "r²SCAN+rVV10", "starting_structure": "a calculated one from the Alexandria database"}, "values": {"is_altermagnet": false, "largest_spin_moment_within_a_sphere_μB": 2.88}, "ground_state": {"method": "r²SCAN+rVV10", "program": "dft", "energy_above_hull_meV_per_atom": 50, "magnetic_order": "antiferromagnetic", "kind_of_order_is_decided_in_this_method": false}, "notes_on_the_results": {"notes": ["In the calculated order, spins are parallel out to 3.90 Å, and opposed in all of the Cr–Cr pairs at 6.14 Å and in all of the U–U pairs at 6.14 Å. The real crystal's pattern can be another.", "It isn't an altermagnet, since a translation takes one spin's atoms to the other's, which makes the two spins' bands the same at every k-point. None of the orders that were searched is one.", "The remaining notes are on the crystal's structure and ground state.", "The magnetic order is undecided, since the lowest states are too close to rank with confidence.", "The gap depends on the order: in r²SCAN+rVV10 and on the same k-points, another state, with a net moment of 4.0 μB per formula unit, has a gap that is 0.08 eV narrower."]}}